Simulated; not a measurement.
{"formula": "SrIn2Sn2", "space_group": "P-3m1", "property": "band gap", "method": {"name": "HSE06, without phonons or spin–orbit coupling", "program": "dft", "known_error": "In our tests HSE06 closed several narrow gaps, of up to 0.3 eV, and an optical one of 0.75 eV. A zero can also be false where the real crystal has a lower symmetry."}, "notes": ["The remaining notes are on the crystal's structure and ground state.", "r²SCAN puts grey tin, the reference for Sn, about 0.1 eV per atom too far below white tin, the metal (against the real difference in Mehl et al., arXiv:2010.07168). So a metal's formation energy can be about 0.1 eV too high for each Sn atom, as our fit to measured intermetallics also finds, with a wide scatter. That changes its energy above the hull only where elemental Sn is a competing phase."], "values": {"band_gap_eV": 0.0, "band_gap_with_spin_orbit_eV": null}, "structure": {"cell": {"a": 4.792, "c": 7.962}, "sites": [["Sr", "1a", 0, 0, 0], ["In", "2d", "1/3", "2/3", 0.3634], ["Sn", "2d", "1/3", "2/3", 0.7491]], "relaxed_in": "r²SCAN", "starting_structure": "a calculated one from the Alexandria database"}, "ground_state": {"method": "r²SCAN", "program": "dft", "energy_above_hull_meV_per_atom": 8, "band_gap_eV": 0.0, "band_gap_with_spin_orbit_eV": 0.0, "magnetic_order": "none"}, "notes_on_the_results": {"notes": ["HSE06 with spin–orbit coupling wasn't run, since so plain a metal would have no gap with it either."]}, "run_times": {"this_property": ["HSE06 single point with band energies (5 atoms, 144 k-points, bands at 4 k-points): 53 s on 16 vCPUs (AMD EPYC)."]}}